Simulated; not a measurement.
{"formula": "YPtSb", "space_group": "F-43m", "property": "each d shell's own U and V, and the gap and moments with them", "method": {"name": "linear response for U and V, starting from the crystal as relaxed in r²SCAN", "program": "dft", "settings": {"element": "Pt"}, "run_in": "PBEsol+U+V", "as_run": ["The DFT code calculated U and V by linear response in PBEsol, without spin and with no atom moved, and repeated that until they were self-consistent."], "by_quantity": ["band gap: PBEsol with its own U and V"], "in_general": "U, the repulsion within a d shell, and V, that with the ligands' p shells, come from their occupations' response to shifted levels, self-consistently in PBEsol, on the ground state's structure and magnetic order. A U belongs to its functional and orbitals, here the 2+ ions'. Gaps missed measured ones by 0.7 eV on average. A 3d oxide's valence top can be falsely O p, as in LiCoO₂. The DFT code calculates the states, their responses and each U and V. Our own scripts take means, gaps and orbitals' shares from its outputs, and the middle of any V that it gives only as a range.", "caveats": ["U and V are calculated, but the orbitals on which they act were chosen here partly for giving gaps nearer to some measured ones, perhaps including this crystal's."]}, "notes": ["The DFT code calculated U and V by linear response in PBEsol, without spin and with no atom moved, and repeated that until they were self-consistent.", "The d shell is full on Pt, which gets no U, since a full shell barely responds."], "structure": {"cell": {"a": 6.585}, "sites": [["Y", "4a", 0, 0, 0], ["Pt", "4c", 0.25, 0.25, 0.25], ["Sb", "4b", 0.5, 0.5, 0.5]], "relaxed_in": "r²SCAN", "starting_structure": "a measured one from the Crystallography Open Database"}, "values": {"mean_U_by_linear_response_in_eV": null, "mean_V_to_the_ligands_by_linear_response_in_eV": null, "band_gap_by_PBEsol+U+V_in_eV": 0, "largest_moment_of_an_atom_by_PBEsol+U+V_in_μB": 0, "d_share_of_the_valence-band_top_by_PBEsol+U+V_in_%": null}, "notes_on_the_results": {"notes": ["U: Y 2.13 eV. V: Y–Sb 0.13 eV at 3.29 Å.", "Occupations of the natural d orbitals, out of 1: Y, 1.65 electrons, 0.19 × 3, 0.14 × 2 of each spin.", "Band gap: U and V give none, the same U alone gives none, and plain PBEsol gives 0.14 eV. A U lowers any orbital that bonding has more than half filled, even a formally empty one, and so can narrow a gap.", "Within 0.3 eV of the Fermi level the states are 48% Y d, 15% Sb p, 3% Pt d and 35% other orbitals. Here d is counted on the 2+ ions' orbitals, and the other orbitals are all the rest, such as s bands and the other cations' empty shells.", "The run has no spin, as the ground state has no moments, so its U can't open a Mott gap."]}, "run_times": {"this_calculation": ["PBEsol+U+V self-consistent Hubbard parameters by DFPT with ground states and bands (3 atoms, 6×6×6 k-mesh, 2×2×2 q-mesh): 58 s on 4 vCPUs (Intel Xeon)."]}}